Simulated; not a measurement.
{"subject": "4H-SiC with Sn on 2.78% of the Si sites (1.3×10²¹ cm⁻³)", "series": ["Dopants on 2.78% of the Si sites of 4H-SiC (1.3×10²¹ cm⁻³)", "Sn on Si in 4H-SiC"], "host": {"name": "4H-SiC", "space_group": "P6_3mc", "conventional_vectors_ang": {"a": [1.539, -2.665, 0.0], "b": [-3.078, 0.0, 0.0], "c": [0.0, 0.0, -10.077]}, "about": "Its lattice was relaxed beforehand in our DFT code, with r²SCAN.", "conduction_edge_at": "M", "valence_edge_at": "Γ"}, "cell": {"about": "One neutral dopant in a periodic cell with the undoped lattice, so the dopants form an ordered array, all of them substitutional, with no pairs, clusters or compensating defects. It doesn't show whether so much can be dissolved, or how much of it would be active in a real sample. In particular, one neutral dopant can't form a negative DX centre by taking another's electron.", "formula": "Si35C36Sn", "nearest_dopants_apart_ang": 9.2, "vectors_ang": [[9.233, 0.0, 0.0], [-4.617, 7.996, 0.0], [0.0, 0.0, 10.077]]}, "structure": {"method": "r²SCAN in VASP 6.6.1 (our patched build), on a k-mesh of 3×3×3, through Γ, with our own optimiser. PBEsol first relaxed 12 starts with no symmetry in a cell of 72 atoms: the dopant on each of the 2 distinct sites, and on the best one or two, with its neighbours moved out or in, with a bond broken in either of two ways, and shaken. r²SCAN then relaxed the lowest few there, each with the symmetry that it nearly had, and the best once more with no symmetry and a bond stretched. A form with less symmetry is taken only if it's lower by about 0.03 eV. In r²SCAN, a dopant whose valence differs from the replaced atom's began with a moment, and unless one is given lost it, or was lower without it. A hybrid's own relaxation, which wasn't run, might trap a carrier that this leaves free.", "site": "Si 2b, beside 4 C (hexagonal)", "point_group": "3m", "keeps_the_site's_symmetry": true, "dopant's_move_ang": 0.01, "bonds_ang": ["C 2.076", "C 2.076", "C 2.076", "C 2.090"], "the_replaced_atom's_bonds_ang": ["C 1.886", "C 1.886", "C 1.886", "C 1.895"], "atoms_near_the_dopant_ang": ["Sn 0.000 0.000 0.000", "C 1.690 0.976 -0.709", "C -1.690 0.976 -0.709", "C 0.000 -1.951 -0.709", "C 0.000 0.000 2.090", "Si -1.563 2.685 -0.018", "Si 1.544 -2.696 -0.018", "Si 3.107 0.011 -0.018", "Si 1.563 2.685 -0.018", "Si -3.107 0.011 -0.018", "Si -1.544 -2.696 -0.018", "Si 1.554 0.898 2.558", "Si -1.554 0.898 2.558", "Si 0.000 -1.795 2.558", "Si 1.566 0.904 -2.560", "Si -1.567 0.904 -2.560", "Si 0.000 -1.809 -2.560", "C -1.539 2.661 1.882", "C 1.535 -2.663 1.882", "C 3.074 0.002 1.882", "C 1.539 2.661 1.882", "C -3.073 0.002 1.882", "C -1.535 -2.663 1.882", "C 0.000 3.551 -0.639", "C 3.075 -1.776 -0.639", "C -3.075 -1.776 -0.639", "C 1.540 -0.889 -3.147", "C 0.000 1.778 -3.147", "C -1.540 -0.889 -3.147"], "other_forms": [{"energy_over_it_eV": 0.04, "site": "Si 2a, beside 4 C (quasi-cubic)", "point_group": "3m", "keeps_the_site's_symmetry": true, "dopant's_move_ang": 0.01, "bonds_ang": ["C 2.076", "C 2.076", "C 2.076", "C 2.085"]}], "notes": ["Another site or form lies close, and the other methods might prefer it."]}, "lattice_strain": {"method": "r²SCAN in VASP 6.6.1 (our patched build): the doped cell's stress, less the undoped cell's and corrected for the plane waves' cutoff and the forces left on its atoms, over the host's stiffness. This is the strain that would free the cell, to first order, averaged over the dopant's orientations. It includes the free carriers' own effect. The bands below are at the undoped lattice, and the gap's further change is the undoped host's under this strain, in r²SCAN.", "known_error": "Against measured lattices, for 17 dopants in Si, Ge, diamond, GaAs, GaSb and two oxides, the median error in the strain over the dopants' density was 0.25 Å³, or 9%, with every sign right, which passed our check. In those oxides, Nb's in SrTiO₃ was 1% too large, and Sn's in In₂O₃ 37% too small. It has no layered host.", "mean_linear_strain_percent": 0.445, "by_axis_percent": {"across c": 0.447, "along c": 0.442}, "linear_strain_over_the_dopants'_density_ang3": 3.31, "gap's_further_change_eV": -0.006}, "bands": {"method": "Each method is a self-consistent run in VASP 6.6.1 (our patched build) on the structure above, with a Gaussian smearing of 0.08 eV and no spin–orbit coupling. Our own script unfolds its orbitals by projecting them on the host's Bloch states. A doped cell's band edge is where most of the weight of the host's edge state has gone, so the dopant's own states may lie in the gap beyond it. Where the dopant splits degenerate states, an edge or valley is the mean of those that fold onto one k-point of the cell. Changes are from the same cell with no dopant, and an edge's own shift is against the mean potential at the cores of the host's atoms beyond the dopant's neighbours. A share on an atom is that of the weight within all the atoms' spheres. Carriers count as free where over half of their orbital (or 35%, if that gives a whole number of them) lies on the host's few states nearest the edge, or nearly all on its nearest dozen, and the edge itself holds some. Two filled orbitals that share one such state evenly count as one. The plane waves reach 430 eV, with the PAW files C_GW, Si_GW and Sn_d. The array folds host states near the conduction edge onto each other, and the dopant's self-consistent potential mixes them. The scattering potential is the root-mean-square matrix element between those that first become nearly level, about 0.40 eV from the edge and 0.79 Å⁻¹ apart, times the cell's volume. Where a second band is nearly level at the same wavevector, the mean includes the element with it too, which may be zero by symmetry. In the Born approximation the rate of scattering between them goes as its square. It isn't a mobility, and says nothing of scattering between other states. It's left out where the dopant mixes them strongly with further levels.", "known_error": "For 11 isovalent dopants in tetrahedral hosts and In₂O₃, HSE06's change of gap, with the lattice free, always had the measured sign, and a median error of 0.02 eV, or 18% (15 to 34% in the meta-GGAs). It missed our check on the differences between one host's dopants. In our tests on F in ZnO and Al in Si, a cutoff of 620 eV with finer grids moved the meta-GGAs' change of gap, Fermi level and mass by at most 1%. For Al in 54 atoms of Si, a finer k-mesh moved HSE06's by 3%, 1% and under 1%. The array's shape matters. For 147 dopants in two shapes of cell, scaled to one concentration, r²SCAN's change of gap differed by a median of 0.012 eV (28% of it), and for one in ten by over 0.04 eV, or more than its own size.", "HSE06, a screened hybrid": {"k_mesh": "2×2×2, shifted off Γ", "spin": "It was run without spin.", "outcome": "It gives no free carriers.", "undoped_gap_eV": 3.137, "gap_change_eV": -0.014, "conduction_edge": {"shift_eV": 0.015, "weight_kept_percent": 98, "on_the_dopant_percent": 2.1, "split_between": [{"shift_eV": 0.001, "weight_percent": 90}, {"shift_eV": 0.167, "weight_percent": 8}]}, "valence_edge": {"shift_eV": 0.029, "weight_kept_percent": 92, "on_the_dopant_percent": 3.5}, "gap_between_the_cell's_filled_and_empty_bands_at_the_k_points_run_eV": 3.109, "conduction_band_at_the_level_that_one_electron_for_each_dopant_would_reach": {"slope_over_the_undoped_band's": 1.0, "at_each_pair_of_k_points": [0.99, 0.99, 1.0, 1.0], "with_only_the_seven_nearest_put_down_to_the_array": 0.99, "with_the_array's_own_slowing": 0.99, "weight_kept_percent": 96, "on_the_dopant_percent": 2.2, "mostly_in_its_shell": "d", "on_the_replaced_atom_when_undoped_percent": 1.9}, "scattering_potential_for_electrons_eV_ang3": 9.0}, "r²SCAN, a meta-GGA": {"k_mesh": "6×6×6, shifted off Γ", "spin": "It was run without spin.", "outcome": "It gives no free carriers.", "undoped_gap_eV": 2.605, "gap_change_eV": -0.013, "conduction_edge": {"shift_eV": 0.017, "weight_kept_percent": 98, "on_the_dopant_percent": 2.1, "split_between": [{"shift_eV": 0.004, "weight_percent": 91}, {"shift_eV": 0.179, "weight_percent": 7}]}, "valence_edge": {"shift_eV": 0.03, "weight_kept_percent": 92, "on_the_dopant_percent": 3.5}, "gap_between_the_cell's_filled_and_empty_bands_at_the_k_points_run_eV": 2.579, "conduction_band_at_the_level_that_one_electron_for_each_dopant_would_reach": {"slope_over_the_undoped_band's": 0.99, "at_each_pair_of_k_points": [0.99, 0.99, 1.0, 1.0], "with_only_the_seven_nearest_put_down_to_the_array": 0.99, "with_the_array's_own_slowing": 0.99, "weight_kept_percent": 96, "on_the_dopant_percent": 2.2, "mostly_in_its_shell": "d", "on_the_replaced_atom_when_undoped_percent": 1.9}, "scattering_potential_for_electrons_eV_ang3": 10.0}, "TASK, a meta-GGA made for band gaps": {"k_mesh": "6×6×6, shifted off Γ", "spin": "It was run without spin.", "outcome": "It gives no free carriers.", "undoped_gap_eV": 2.955, "gap_change_eV": -0.014, "conduction_edge": {"shift_eV": 0.018, "weight_kept_percent": 98, "on_the_dopant_percent": 2.4}, "valence_edge": {"shift_eV": 0.032, "weight_kept_percent": 92, "on_the_dopant_percent": 3.4}, "gap_between_the_cell's_filled_and_empty_bands_at_the_k_points_run_eV": 2.93, "conduction_band_at_the_level_that_one_electron_for_each_dopant_would_reach": {"slope_over_the_undoped_band's": 0.99, "at_each_pair_of_k_points": [0.94, 1.0, 1.0, 1.0], "with_only_the_seven_nearest_put_down_to_the_array": 0.99, "with_the_array's_own_slowing": 0.98, "weight_kept_percent": 97, "on_the_dopant_percent": 2.3, "mostly_in_its_shell": "d", "on_the_replaced_atom_when_undoped_percent": 1.9}, "scattering_potential_for_electrons_eV_ang3": 8.0}, "LAK, a meta-GGA made for gaps and bonding": {"k_mesh": "6×6×6, shifted off Γ", "spin": "It was run without spin.", "outcome": "It gives no free carriers.", "undoped_gap_eV": 3.008, "gap_change_eV": -0.03, "conduction_edge": {"shift_eV": 0.01, "weight_kept_percent": 98, "on_the_dopant_percent": 2.3}, "valence_edge": {"shift_eV": 0.04, "weight_kept_percent": 91, "on_the_dopant_percent": 4.1}, "gap_between_the_cell's_filled_and_empty_bands_at_the_k_points_run_eV": 2.967, "conduction_band_at_the_level_that_one_electron_for_each_dopant_would_reach": {"slope_over_the_undoped_band's": 1.0, "at_each_pair_of_k_points": [0.99, 0.99, 1.0, 1.0], "with_only_the_seven_nearest_put_down_to_the_array": 0.99, "with_the_array's_own_slowing": 0.99, "weight_kept_percent": 96, "on_the_dopant_percent": 2.3, "mostly_in_its_shell": "d", "on_the_replaced_atom_when_undoped_percent": 1.9}, "scattering_potential_for_electrons_eV_ang3": 8.0}, "agreement": "The methods agree on the number of free carriers. At the undoped lattice the gap narrows in HSE06, r²SCAN, TASK and LAK."}, "run_times": ["PBEsol relaxation of a doped cell in VASP, 12 runs (72 atoms): 131 to 378 s each on 8 vCPUs (AMD EPYC, Intel Xeon).", "r²SCAN relaxation of a doped cell in VASP, 2 runs (72 atoms): 578 to 667 s each on 16 vCPUs (AMD EPYC).", "r²SCAN relaxation of a doped cell in VASP (72 atoms): 1,198 s on 32 vCPUs (AMD EPYC).", "r²SCAN stress of the doped cell in VASP (72 atoms): 824 s on 32 vCPUs (Intel Xeon).", "r²SCAN stress of the undoped cell in VASP (72 atoms): 927 s on 32 vCPUs (AMD EPYC).", "r²SCAN bands of the doped cell in VASP (72 atoms): 826 s on 32 vCPUs (AMD EPYC).", "r²SCAN bands of the undoped cell in VASP (72 atoms): 363 s on 32 vCPUs (AMD EPYC).", "TASK bands of the doped cell in VASP (72 atoms): 793 s on 32 vCPUs (AMD EPYC).", "TASK bands of the undoped cell in VASP (72 atoms): 345 s on 32 vCPUs (Intel Xeon).", "LAK bands of the doped cell in VASP (72 atoms): 582 s on 32 vCPUs (Intel Xeon).", "LAK bands of the undoped cell in VASP (72 atoms): 442 s on 32 vCPUs (AMD EPYC).", "HSE06 bands of the doped cell in VASP (72 atoms): 2,815 s on 32 vCPUs (AMD EPYC).", "HSE06 bands of the undoped cell in VASP (72 atoms): 2,150 s on 32 vCPUs (AMD EPYC)."]}